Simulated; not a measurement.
{"formula": "CuAlS2", "space_group": "P-4m2", "property": "point defect", "of": {"defect": "Gd on Cu's site"}, "method": {"name": "HSE06 supercell at one k-point, with the atoms held where r²SCAN left them after a search in PBEsol, and corrected for its size, with the 4f electrons of Gd held in the core, as many as Gd³⁺ has", "program": "VASP 6.6.1, with our DFT code for the band gap and the permittivities, and pydefect 0.10.1 for the correction", "known_error": "This sort of defect wasn't checked systematically, but donors' levels deeper than 0.1 eV were 0.3 eV from measured ones on average, and anion vacancies' 0.5 eV; any level at which the 4f shell of Gd gains or loses an electron is missing, and so is any charge that needs one."}, "notes": ["Charges from +2 to −4 were calculated, in a supercell of 48 atoms whose images lie 9.9 Å apart. There, at one mean-value k-point, away from Γ, VASP relaxed 28 defect structures with PBEsol, and then, with r²SCAN, the best at each charge that the defect held. A relaxation stops, often at its first step in the second functional, once it is predicted to gain under 4 meV more in the first or 8 meV in the second, and that gain is counted. One that runs out of steps may have up to 50 meV left. The size correction (after Kumagai and Oba) uses a static permittivity of 7.7 to 8.2 by axis.", "Only the nearest neighbours are listed, so longer bonds may be left out.", "The remaining notes are on the crystal's structure and ground state.", "r²SCAN puts Cu's and Ag's filled d levels too high, so such a compound's gap is typically 0.6 to 1.1 eV too narrow, and can close."], "caution": "Some of these results are doubtful; see the notes after them.", "structure": {"cell": {"a": 3.709, "c": 5.326}, "sites": [["Cu", "1a", 0, 0, 0], ["Al", "1c", 0.5, 0.5, 0.5], ["S", "2g", 0, 0.5, 0.2529]], "relaxed_in": "r²SCAN", "starting_structure": "a calculated one from the Open Quantum Materials Database"}, "values": {"host_band_gap_eV": 2.76, "stable_charges": [2, 0, -2], "further_charges_may_be_stable": true, "transition_levels": [{"charges": "+2/0", "above_valence_band_eV": 1.65, "below_conduction_band_eV": 1.11}, {"charges": "0/-2", "above_valence_band_eV": 2.6, "below_conduction_band_eV": 0.16}]}, "ground_state": {"method": "r²SCAN", "program": "our DFT code", "energy_above_hull_meV_per_atom": 13, "magnetic_order": "none"}, "notes_on_the_results": {"notes": ["VASP then ran HSE06 on five of the defect's structures and on the perfect cell, with the atoms held. Those are the states that were stable in r²SCAN or might become so, and the hybrid hasn't tested any other charge. The valence-band top is the perfect cell's highest level, moved by r²SCAN's step from its k-point to the true top, and the gap of 2.8 eV is HSE06's by our DFT code.", "As the Fermi level rises through the gap, the defect's charge goes from +2 to 0, then −2. (+2/0) lies 1.65 eV above the valence-band top and 1.11 eV below the conduction-band bottom. It takes more than one electron at once (negative U), and there the charge +1 lies 0.13 eV higher. (0/−2) lies 2.60 eV above the valence-band top and 0.16 eV below the conduction-band bottom. It takes more than one electron at once, but there the charge −1 lies 0.06 eV higher, so near that a negative U isn't shown.", "Counting from the valence-band top, the study from r²SCAN's energies, in the same gap, has (+2/0) at 1.63 eV; (0/−2) at 2.63 eV.", "At a charge of +2, it has 4 S at 2.58 Å, where Cu had 4 S at 2.29 Å. At a charge of 0, it has 4 S at 2.55 to 2.68 Å and 1 Cu at 2.74 Å, where Cu had 4 S at 2.29 Å, and lies 0.3 Å off the site, and one Cu atom has moved 1.3 Å towards the defect's site. At a charge of −2, it has 4 S at 2.57 to 2.70 Å and 1 Cu at 2.84 Å, where Cu had 4 S at 2.29 Å, and lies 0.3 Å off the site, and one Cu atom has moved 1.2 Å towards the defect's site.", "The 4f electrons of Gd are held in the core, so any band edge, level or trapping that they would bring is left out. That near the conduction-band bottom, and at so high a charge, (0/−2) may not lie in the gap at all, given the error of the correction for the cell's size.", "HSE06 often makes so wide a gap too narrow, by a few tenths of an eV or, in the widest, by over 2 eV, so levels may lie further from one edge or both than is given, and one just inside the true gap may be missed.", "The remaining notes are on the crystal's structure and ground state.", "The crystal lies 13 meV per atom above another structure of this formula, a measured one (COD 9009930) in space group I-42d."]}, "run_times": {"this_property": ["Our DFT code, r²SCAN single point (4 atoms, 108 k-points): 5 s on 4 vCPUs (AMD EPYC).", "Our DFT code, HSE06 single point with band energies (4 atoms, 108 k-points, bands at 1 k-point): 11 s on 16 vCPUs (AMD EPYC).", "Our DFT code, r²SCAN single point with band energies (4 atoms, 256 k-points, bands at 4 k-points): 6 s on 4 vCPUs (AMD EPYC).", "Our DFT code, r²SCAN DFPT Γ-point phonons, permittivity and Born charges with their ground state (4 atoms, 192 k-points, further k-points of its own for the field's response): 41 s on 4 vCPUs (AMD EPYC).", "pydefect, finite-size charge corrections, 34 runs: 2 to 4 s each on 4 vCPUs, summing to 76 s.", "Its runs, timed or not, include those on the perfect crystal, and the semilocal search for the defect's structures."]}}